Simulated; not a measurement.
{"formula": "Ba2ScNpO6", "space_group": "Fm-3m", "property": "effective masses", "method": {"name": "r²SCAN without spin–orbit coupling or phonons, as the bare bands' conductivity masses, averaged over each edge's carriers at 300 K", "program": "The DFT code and BoltzTraP2 26.3.1"}, "notes": ["The distance to the next band is the least at one k-point, among the states within 0.1 eV of the edge.", "The masses are averaged over magnetic domains.", "The moments are held in their order, which a real crystal may have lost at 300 K. Another order, even of nearly the same energy, can halve or double a heavy mass.", "In reality an actinide's 5f bands are much changed by spin–orbit coupling and by correlation, which are left out, so the figures for any edge that is made of them are only a rough guide.", "The remaining notes are on the crystal's structure and ground state.", "A partly filled 5f shell has several states in r²SCAN, and a calculation can end in one that is up to 0.1 eV per atom above the lowest, with another gap and another ranking of the magnetic orders.", "The ground state's moments on neptunium are the spins alone, without the orbital moments that spin–orbit coupling brings. The real moments on neptunium, and their order, may be quite different, or they may vanish.", "r²SCAN puts the filled 5f levels of neptunium too high and the empty ones too low, so the real gap may be much wider than r²SCAN's, as it was by 1.5 to 2 eV in our tests of three dioxides.", "With spin–orbit coupling a gap in r²SCAN is usually too narrow, so it needn't be nearer the real one than the gap without.", "r²SCAN can choose the wrong magnetic order, or give one to a crystal that really has none."], "caution": "Some of these results are doubtful; see the notes after them.", "structure": {"cell": {"a": 8.487}, "sites": [["Ba", "8c", 0.25, 0.25, 0.25], ["Sc", "4a", 0, 0, 0], ["Np", "4b", 0.5, 0.5, 0.5], ["O", "24e", 0.2484, 0, 0]], "relaxed_in": "r²SCAN", "starting_structure": "a guess, made by putting other elements into another crystal's structure, and relaxing or resizing it with learned potentials"}, "values": {"electron_mass_mₑ": 19, "electron_density_of_states_mass_mₑ": 23, "effective_density_of_conduction_states_at_300_K_per_cm3": 2.7e+21, "distance_to_the_next_conduction_band_of_its_spin_eV": 0.0, "hole_mass_mₑ": 4.2, "hole_density_of_states_mass_mₑ": 4.6, "effective_density_of_valence_states_at_300_K_per_cm3": 2.4e+20, "distance_to_the_next_valence_band_of_its_spin_eV": 0.69}, "ground_state": {"method": "r²SCAN", "program": "dft", "energy_above_hull_meV_per_atom": 0, "magnetic_order": "antiferromagnetic"}, "notes_on_the_results": {"notes": ["Two bands of one spin meet at the conduction bottom, to within 5 meV.", "The gap of these bands, 1.00 eV, is well under HSE06's, 2.96, so their edges may be other states than the real ones, or have other shapes.", "The magnetic cell is twice as large as the crystal's primitive cell. That folds the bands, so the next band can be the same one, brought from another wavevector.", "The remaining notes are on the crystal's structure and ground state.", "In its magnetic order, a distortion strains the crystal by up to 0.4% and shifts atoms by up to 0.01 Å, which is averaged out in the structure that is given."], "on_the_method": {"known_error": "We have no test on magnets or on bands as narrow as its electrons' and holes', whose masses depend strongly on the functional, and whose real carriers often hop as small polarons."}}, "run_times": {"this_property": ["r²SCAN single point with band energies, 5 runs (20 atoms, 196 k-points, spin-polarised): from 46 s (bands at 1 k-point) to 2.5 min (bands at 320 k-points) on 16 vCPUs (Intel Xeon), summing to 7.7 min.", "BoltzTraP2, band interpolation and Boltzmann transport (20 atoms, 14 bands, 104 irreducible k-points): 5 s on 4 vCPUs (Intel Xeon).", "Together these used 2.1 vCPU-hours."]}}